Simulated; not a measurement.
{"material": "amorphous SiO₂/largely crystalline HfO₂ with an oxide layer of 75% Mg and 25% Ta", "family": "dipole layers between amorphous silica and largely crystalline hafnia", "design": {"dopant": "Mg", "codopant": "Ta", "share": 25}, "added_cations_1e14_per_cm2": {"Mg": 5.44, "Ta": 1.81}, "method": "Learned potentials made this structure. NEP89 quenched the two films, and PET-MAD relaxed them, and then, with every mass set to 25 u, melted the middle of the stack at 5000 K, held it at 3200 K for 4.5 ps, cooled it to 1400 K in 9 ps and then to 100 K, and relaxed it. r²SCAN at 500 eV (PAW, Γ point, dipole correction) then relaxed it for up to 12 steps, towards 0.12 eV/Å. Atoms tagged 0 stayed where the potentials put them, and those tagged 2 moved as one body. The undoped stacks' and crystalline oxides' values were calculated beforehand in the DFT code, with the same PAW files. A threshold shift is the vacuum step of a blank, which is the same stack with a layer of HfO₂, less this stack's.", "check_against_measurements": "This method missed its check: for six elements, differences between mean shifts were 0.32 V off, where 0.25 was allowed and predicting no change gives 0.44. That supports a large change's direction, and not its size. The other quantities are unchecked.", "limits": "There is no silicon channel, gate metal or fixed charge, and the layer was put at the interface by hand. The potentials have no explicit long-range electrostatics. PET-MAD's energies favour large dipoles more than r²SCAN's do, so it probably exaggerates differences between layers. The slab's free faces can set its gap. The melt's height is fixed by an assumed volume for each oxide, which the added thickness mostly repeats.", "note": "This is one small glass. Its step scatters from glass to glass by 0.6 to 1.2 V, depending on the layer, so only the mean of many is a prediction. A state's shares are as the DFT code divides it among the atoms, and another division would give other shares.", "zero_of_the_shifts": "The blank only adds HfO₂ to HfO₂, which should shift nothing, yet its vacuum step lies 0.26 ± 0.05 V from that of the stack with no layer, for an unknown cause. So the zero of these shifts is unsure by about that much, and those from the blank were mostly more negative than the measured ones.", "threshold_shift_of_all_cells_V": {"mean": -0.267, "standard_error": 0.081, "cells": 128, "mean_from_the_stack_with_no_layer": -0.003}, "r2SCAN": {"vacuum_step_hafnia_less_silica_eV": -0.449, "slab_gap_eV": 4.207, "highest_filled_state_shares": {"O": 0.94, "Si": 0.0, "Hf": 0.04, "Ta": 0.0, "Mg": 0.01}, "lowest_empty_state_shares": {"O": 0.37, "Si": 0.01, "Hf": 0.18, "Ta": 0.42, "Mg": 0.01}, "threshold_shift_V": -1.405, "largest_force_left_eV_per_angstrom": 0.05, "dopants": {"Mg": {"effective_coordination_number": 4.51, "oxygen_bond_angstrom": 2.048, "share_of_its_oxygens_on_Si": 0.41, "share_of_its_oxygens_on_Hf": 0.68}, "Ta": {"effective_coordination_number": 5.1, "oxygen_bond_angstrom": 1.936, "share_of_its_oxygens_on_Si": 0.18, "share_of_its_oxygens_on_Hf": 0.73}}, "Si_O_Si_bridges": 43, "oxygens_on_one_Si": 10, "O_O_bonds": 0}, "structure_from_the_learned_potentials": {"cell_angstrom": [10.5, 10.5, 28.0], "elements": "O O O O O O O O O O Si O O Si O Si O Si Si Si O O Si O Si Si O O O O O O O O O Si Si Si Si O O O O Si Si Si Si O O O O O O Si O Si Si Si O Si Si O O O Si O O O O O O O Hf O O Hf O O O Hf Hf O Hf O Hf Hf Hf Hf O Hf O O Hf O O O Hf Hf Hf O O O O O O O O O O O O Hf Hf O Hf Hf O O O Hf O O Hf O O O O O Hf O O O O O O Hf O O Hf O O O O Hf O O Ta Mg O O Mg O O O O Mg Mg Mg O Mg Ta O O", "tags": "0000001010011001100101110011100000010111111100110101001010111010101111111112112222111122112121221122222111122212112212111111212121221221221122221111111111111111111", "positions_angstrom": [[5.554, 1.892, 6.027], [6.562, 4.452, 5.519], [10.26, 9.547, 7.464], [0.335, 1.472, 8.583], [4.855, 10.169, 7.391], [3.696, 0.195, 5.051], [8.305, 4.43, 11.665], [0.95, 10.071, 5.137], [0.54, 8.091, 11.876], [6.982, 8.707, 7.492], [5.445, 3.518, 6.321], [1.286, 7.773, 15.397], [5.114, 0.946, 11.678], [2.313, 3.588, 5.955], [0.058, 5.784, 7.73], [3.663, 6.924, 9.463], [4.145, 5.858, 10.62], [0.138, 5.9, 6.115], [1.889, 1.726, 8.187], [4.424, 5.14, 12.108], [4.656, 7.613, 8.296], [2.614, 6.155, 8.483], [0.333, 9.016, 14.909], [8.013, 3.632, 9.167], [2.177, 0.62, 5.511], [10.296, 10.442, 8.793], [4.392, 3.48, 12.014], [1.337, 3.242, 12.2], [7.742, 1.906, 11.076], [8.821, 9.131, 5.434], [3.919, 3.954, 5.863], [5.776, 3.847, 7.911], [0.394, 7.495, 5.766], [2.238, 0.575, 7.119], [6.264, 9.827, 5.251], [5.762, 9.998, 11.358], [7.304, 8.705, 5.879], [4.247, 1.957, 12.646], [1.085, 5.866, 8.94], [9.624, 8.606, 13.806], [8.948, 10.485, 9.698], [6.752, 5.724, 10.002], [0.458, 7.181, 9.616], [1.152, 3.162, 10.606], [7.601, 5.665, 5.961], [6.919, 4.729, 8.715], [8.543, 0.5, 11.205], [4.629, 1.94, 14.252], [7.612, 5.646, 7.583], [2.806, 1.179, 12.868], [9.173, 5.46, 5.514], [9.625, 0.55, 12.389], [2.057, 3.175, 7.502], [10.387, 9.056, 5.922], [0.92, 9.774, 9.792], [5.102, 0.3, 5.907], [7.353, 5.738, 11.542], [5.566, 8.991, 8.257], [1.148, 4.663, 9.99], [1.224, 8.329, 10.426], [8.558, 3.212, 10.619], [7.103, 7.134, 5.424], [5.996, 5.634, 12.466], [1.957, 2.213, 5.088], [9.792, 7.398, 12.675], [1.336, 4.87, 5.605], [5.697, 9.527, 9.8], [8.34, 7.014, 11.958], [5.06, 6.979, 15.054], [10.33, 6.052, 13.413], [2.244, 2.189, 9.784], [7.353, 10.018, 11.8], [4.886, 3.224, 17.532], [1.517, 2.365, 14.985], [10.017, 4.23, 16.903], [1.359, 7.186, 21.417], [3.31, 4.454, 16.919], [6.19, 4.63, 16.972], [8.359, 5.821, 22.893], [10.109, 4.521, 22.522], [4.862, 1.937, 21.42], [4.862, 5.818, 22.889], [2.974, 0.962, 14.96], [8.235, 4.424, 18.853], [1.403, 3.407, 16.7], [9.999, 5.304, 18.859], [6.607, 9.77, 22.519], [6.612, 4.525, 22.52], [10.205, 1.842, 17.201], [8.422, 2.774, 16.398], [6.608, 8.298, 21.127], [1.375, 4.427, 18.675], [1.358, 1.936, 21.421], [1.418, 6.995, 19.288], [1.358, 8.626, 22.942], [8.357, 0.568, 22.896], [6.559, 0.606, 18.732], [10.221, 0.565, 18.723], [10.107, 9.772, 22.52], [3.11, 3.047, 21.136], [10.109, 3.048, 21.134], [8.356, 8.627, 22.939], [4.863, 3.378, 22.946], [3.956, 9.656, 15.22], [1.398, 1.577, 19.344], [4.807, 9.914, 18.451], [4.798, 4.438, 19.097], [4.856, 0.568, 22.892], [10.109, 8.297, 21.13], [3.109, 8.299, 21.13], [3.338, 5.573, 13.237], [8.359, 7.186, 21.415], [3.086, 5.664, 18.786], [9.955, 9.236, 16.264], [4.858, 7.186, 21.415], [3.11, 4.521, 22.522], [9.946, 9.037, 18.61], [1.36, 5.817, 22.89], [8.235, 4.518, 15.192], [6.576, 5.642, 18.799], [3.065, 7.142, 17.29], [10.15, 6.686, 17.35], [1.175, 8.119, 17.552], [4.805, 6.927, 19.33], [8.36, 3.378, 22.946], [8.406, 1.358, 19.291], [10.106, 5.769, 20.934], [4.853, 1.847, 19.232], [8.359, 1.935, 21.422], [6.607, 2.004, 17.258], [1.358, 3.375, 22.949], [3.102, 0.52, 20.935], [6.801, 9.387, 14.621], [3.109, 5.77, 20.936], [10.105, 0.519, 20.937], [3.173, 0.608, 18.765], [4.859, 8.626, 22.943], [6.606, 0.52, 20.936], [9.81, 5.707, 15.451], [7.513, 9.701, 17.685], [1.356, 0.567, 22.894], [6.611, 5.77, 20.932], [6.612, 3.048, 21.132], [3.108, 9.773, 22.52], [10.079, 2.734, 10.529], [1.332, 4.999, 15.323], [8.486, 8.125, 17.47], [1.502, 4.807, 13.329], [8.376, 7.145, 15.732], [5.073, 8.885, 12.353], [0.776, 1.454, 13.151], [2.831, 8.072, 10.306], [8.511, 1.571, 14.98], [6.616, 7.22, 17.447], [3.255, 1.796, 17.011], [6.74, 5.973, 15.665], [4.84, 8.108, 17.764], [8.361, 10.425, 13.976], [1.17, 10.305, 14.437], [3.086, 6.142, 15.444], [5.206, 8.68, 14.26], [1.84, 9.946, 17.87], [8.377, 6.986, 19.2]]}, "structure_after_r2SCAN": {"cell_angstrom": [10.5, 10.5, 28.0], "elements": "O O O O O O O O O O Si O O Si O Si O Si Si Si O O Si O Si Si O O O O O O O O O Si Si Si Si O O O O Si Si Si Si O O O O O O Si O Si Si Si O Si Si O O O Si O O O O O O O Hf O O Hf O O O Hf Hf O Hf O Hf Hf Hf Hf O Hf O O Hf O O O Hf Hf Hf O O O O O O O O O O O O Hf Hf O Hf Hf O O O Hf O O Hf O O O O O Hf O O O O O O Hf O O Hf O O O O Hf O O Ta Mg O O Mg O O O O Mg Mg Mg O Mg Ta O O", "tags": "0000001010011001100101110011100000010111111100110101001010111010101111111112112222111122112121221122222111122212112212111111212121221221221122221111111111111111111", "positions_angstrom": [[5.554, 1.892, 6.027], [6.562, 4.452, 5.519], [10.26, 9.547, 7.464], [0.335, 1.472, 8.583], [4.855, 10.169, 7.391], [3.696, 0.195, 5.051], [8.348, 4.442, 11.624], [0.95, 10.071, 5.137], [0.648, 8.066, 11.82], [6.982, 8.707, 7.492], [5.445, 3.518, 6.321], [1.437, 7.642, 15.17], [5.242, 0.961, 11.554], [2.313, 3.588, 5.955], [0.058, 5.784, 7.73], [3.683, 6.906, 9.428], [4.201, 5.834, 10.549], [0.138, 5.9, 6.115], [1.889, 1.726, 8.187], [4.524, 5.124, 12.018], [4.656, 7.613, 8.296], [2.633, 6.151, 8.439], [0.503, 8.911, 14.742], [8.003, 3.619, 9.158], [2.177, 0.62, 5.511], [10.296, 10.442, 8.793], [4.508, 3.475, 11.905], [1.431, 3.2, 12.149], [7.828, 1.904, 11.089], [8.821, 9.131, 5.434], [3.919, 3.954, 5.863], [5.776, 3.847, 7.911], [0.394, 7.495, 5.766], [2.238, 0.575, 7.119], [6.264, 9.827, 5.251], [5.845, 9.99, 11.315], [7.304, 8.705, 5.879], [4.363, 1.943, 12.53], [1.11, 5.879, 8.918], [9.726, 8.557, 13.696], [8.933, 10.476, 9.648], [6.789, 5.752, 9.972], [0.504, 7.224, 9.548], [1.205, 3.174, 10.569], [7.601, 5.665, 5.961], [6.919, 4.729, 8.715], [8.605, 0.487, 11.17], [4.749, 1.912, 14.128], [7.612, 5.646, 7.583], [2.942, 1.134, 12.708], [9.173, 5.46, 5.514], [9.75, 0.479, 12.275], [2.057, 3.175, 7.502], [10.387, 9.056, 5.922], [0.95, 9.799, 9.773], [5.102, 0.3, 5.907], [7.422, 5.757, 11.488], [5.566, 8.991, 8.257], [1.207, 4.703, 10.003], [1.286, 8.351, 10.374], [8.6, 3.217, 10.595], [7.103, 7.134, 5.424], [6.071, 5.65, 12.413], [1.957, 2.213, 5.088], [9.884, 7.362, 12.573], [1.336, 4.87, 5.605], [5.77, 9.522, 9.768], [8.418, 7.024, 11.868], [5.226, 6.872, 14.933], [10.433, 5.987, 13.23], [2.281, 2.186, 9.754], [7.429, 10.0, 11.771], [5.074, 3.04, 17.289], [1.647, 2.203, 14.837], [10.202, 4.078, 16.703], [1.579, 6.973, 21.172], [3.493, 4.286, 16.698], [6.351, 4.466, 16.726], [8.579, 5.608, 22.647], [10.329, 4.308, 22.276], [5.082, 1.724, 21.174], [5.082, 5.605, 22.644], [3.12, 0.84, 14.796], [8.423, 4.222, 18.58], [1.571, 3.248, 16.524], [10.184, 5.125, 18.632], [6.827, 9.557, 22.274], [6.832, 4.312, 22.274], [10.405, 1.699, 17.009], [8.611, 2.646, 16.234], [6.828, 8.085, 20.882], [1.569, 4.256, 18.468], [1.578, 1.723, 21.176], [1.633, 6.81, 19.055], [1.578, 8.413, 22.697], [8.577, 0.355, 22.651], [6.768, 0.43, 18.497], [10.447, 0.367, 18.483], [10.327, 9.559, 22.274], [3.33, 2.834, 20.89], [10.329, 2.835, 20.888], [8.576, 8.414, 22.694], [5.083, 3.165, 22.701], [4.101, 9.549, 15.114], [1.615, 1.388, 19.1], [5.019, 9.721, 18.212], [5.002, 4.232, 18.867], [5.076, 0.355, 22.646], [10.329, 8.084, 20.884], [3.329, 8.086, 20.884], [3.445, 5.558, 13.138], [8.579, 6.973, 21.169], [3.292, 5.477, 18.554], [10.154, 9.125, 16.11], [5.078, 6.973, 21.17], [3.33, 4.308, 22.276], [10.16, 8.828, 18.426], [1.58, 5.604, 22.645], [8.418, 4.381, 15.012], [6.765, 5.437, 18.562], [3.25, 6.968, 17.063], [10.354, 6.52, 17.128], [1.375, 7.946, 17.344], [5.007, 6.73, 19.079], [8.58, 3.166, 22.701], [8.621, 1.165, 19.043], [10.326, 5.556, 20.689], [5.056, 1.656, 18.989], [8.579, 1.722, 21.176], [6.802, 1.834, 17.033], [1.578, 3.162, 22.704], [3.322, 0.307, 20.69], [6.927, 9.284, 14.53], [3.329, 5.558, 20.69], [10.325, 0.306, 20.691], [3.392, 0.412, 18.536], [5.079, 8.413, 22.698], [6.826, 0.307, 20.69], [9.988, 5.562, 15.264], [7.726, 9.523, 17.472], [1.576, 0.354, 22.648], [6.831, 5.557, 20.687], [6.832, 2.835, 20.887], [3.328, 9.56, 22.275], [10.129, 2.79, 10.48], [1.492, 4.861, 15.132], [8.695, 7.95, 17.272], [1.616, 4.82, 13.158], [8.574, 7.02, 15.513], [5.138, 8.869, 12.269], [0.881, 1.382, 13.071], [2.882, 8.072, 10.26], [8.72, 1.462, 14.804], [6.834, 7.034, 17.248], [3.44, 1.629, 16.803], [6.924, 5.84, 15.463], [5.041, 7.914, 17.522], [8.489, 10.304, 13.873], [1.346, 10.18, 14.245], [3.269, 5.971, 15.258], [5.34, 8.578, 14.155], [2.032, 9.775, 17.643], [8.6, 6.774, 18.972]]}, "run_times": ["melt and quench of 2 cells with the learned potential PET-MAD, 64 runs (163 atoms): 2,509 to 5,820 s each on 4 vCPUs (AMD EPYC, Intel Xeon).", "r²SCAN relaxation, 128 runs (163 atoms): 96 to 949 s each on 16 vCPUs (AMD EPYC, Intel Xeon).", "HSE06 single point, 4 runs (163 atoms): 372 to 1,101 s each on 16 vCPUs (AMD EPYC, Intel Xeon)."]}